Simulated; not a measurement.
{"formula": "BaSbO2Cl", "space_group": "Cmcm", "property": "point defect", "of": {"defect": "Fe on Sb's site"}, "method": {"name": "DD-RSH-CAM supercell at one k-point, with the atoms held where r²SCAN left them after a search in PBEsol, and corrected for its size", "program": "VASP 6.6.1, with our DFT code for the band gap and the permittivities, and pydefect 0.10.1 for the correction", "known_error": "Only four levels of V to Ni in semiconductors were checked, which were 0.5 eV from measured ones on average and up to 1.2."}, "notes": ["Charges from +1 to −3 were calculated, in a supercell of 60 atoms whose images lie 11.1 Å apart. There, at one mean-value k-point, away from Γ, VASP relaxed 24 defect structures with PBEsol, and then, with r²SCAN, the best at each charge that the defect held. A relaxation stops, often at its first step in the second functional, once it is predicted to gain under 4 meV more in the first or 8 meV in the second, and that gain is counted. One that runs out of steps may have up to 50 meV left. The size correction (after Kumagai and Oba) uses a static permittivity of 9.1 to 12.3 by axis.", "Where Fe has a partly filled d or f shell, its levels are less sure, since its structures and spins come from semilocal functionals, and a hybrid too can misplace such a shell.", "Only the nearest neighbours are listed, so longer bonds may be left out.", "The remaining notes are on the crystal's structure and ground state.", "The gap in r²SCAN is typically 20 to 30% too narrow, by our tests."], "caution": "Some of these results are doubtful; see the notes after them.", "values": {"host_band_gap_eV": 5.08, "stable_charges": [1, 0, -1], "transition_levels": [{"charges": "+1/0", "above_valence_band_eV": 0.71, "below_conduction_band_eV": 4.37}, {"charges": "0/-1", "above_valence_band_eV": 1.38, "below_conduction_band_eV": 3.7}]}, "structure": {"cell": {"a": 5.88, "b": 12.924, "c": 5.544}, "sites": [["Ba", "4c", 0, 0.1278, 0.25], ["Sb", "4c", 0, 0.4311, 0.25], ["O", "8e", 0.2837, 0, 0], ["Cl", "4c", 0, 0.7518, 0.25]], "relaxed_in": "r²SCAN", "starting_structure": "a measured one from the Crystallography Open Database"}, "ground_state": {"method": "r²SCAN", "program": "our DFT code", "energy_above_hull_meV_per_atom": 0, "magnetic_order": "none"}, "notes_on_the_results": {"notes": ["VASP then ran DD-RSH-CAM on five of the defect's structures and on the perfect cell, with the atoms held. Those are the states that were stable in r²SCAN or might become so, with any other spin that lay lowest in PBEsol but that neither of the two could hold, and the hybrid hasn't tested any other charge. The valence-band top is the perfect cell's highest level, moved by r²SCAN's step from its k-point to the true top, and the gap of 5.1 eV is DD-RSH-CAM's by our DFT code. These values leave out spin–orbit coupling, which narrows the ground state's gap by 0.02 eV. DD-RSH-CAM's share of exact exchange falls from 100% at short range to 27% at long range, which is the inverse of the crystal's electronic permittivity, and is half way between at 0.4 Å.", "As the Fermi level rises through the gap, the defect's charge goes from +1 to 0, then −1. (+1/0) lies 0.71 eV above the valence-band top and 4.37 eV below the conduction-band bottom. (0/−1) lies 1.38 eV above the valence-band top and 3.70 eV below the conduction-band bottom.", "Counting from the valence-band top, the study from r²SCAN's energies, in HSE06's gap of 4.0 eV, has (+1/0) at 0.37 eV; (0/−1) at 2.20 eV. That puts (+1/0) 3.61 eV and (0/−1) 1.78 eV below HSE06's conduction-band bottom.", "At a charge of −1, with four unpaired electrons and 95% of the atoms' spin on one Fe, it has 4 O at 1.98 Å, where Sb had 4 O at 2.08 Å, and lies 0.6 Å off the site. At a charge of 0, with three unpaired electrons and 94% of the atoms' spin on one Fe, it has 4 O at 1.84 Å, where Sb had 4 O at 2.08 Å, and lies 0.8 Å off the site. At a charge of +1, with four unpaired electrons and 91% of the atoms' spin on one Fe, it has 4 O at 1.82 Å, where Sb had 4 O at 2.08 Å, and lies 1.1 Å off the site.", "At a charge of −1, DD-RSH-CAM leaves a force of 1.3 eV/Å, net of any in the perfect cell, on an atom, so that state might gain up to some tenths of an eV by relaxing.", "These further numbers aren't settled. Another state at a charge of −3 isn't counted, since a carrier is held only weakly or loosely, and a distortion that wasn't calculated might trap it. If it is counted, then by DD-RSH-CAM's own states, at +1, 0, −1 and −3, the uncounted state at a charge of −3 misses being stable by 1.67 eV. The energy of so spread an electron depends on the cell. At its one k-point, the perfect crystal's lowest empty level lies 0.15 eV above the conduction-band bottom, and the electron gains up to 0.44 eV by exchange with itself.", "In the study in r²SCAN, the last hole at a charge of +1 is bound hardly more deeply, if at all, than one that traps itself in the perfect crystal, which gains 0.46 eV with its self-interaction avoided. So it may belong or pass to the host, and that charge may not be stable. In our tests on nine oxides of Zn, Cd or main-group metals, DD-RSH-CAM's gap was always wider than the measured one, by 0.7 eV on average. So this gap may be too wide, and levels may lie nearer one edge or both than is given."]}, "run_times": {"this_property": ["Our DFT code, r²SCAN DFPT permittivity and Born charges with their ground state (10 atoms, 48 k-points, further k-points of its own for the field's response): 14 s on 16 vCPUs (AMD EPYC).", "Our DFT code, RPA@r²SCAN dielectric matrix at one q-point with its ground state (10 atoms, 4 k-points, 879 empty bands, 150 eV screening cutoff): 29 s on 16 vCPUs (Intel Xeon).", "Our DFT code, DD-RSH-CAM single point (10 atoms, 36 k-points): 45 s on 16 vCPUs (Intel Xeon).", "Our DFT code, DD-RSH-CAM's screened stand-in single point with band energies (10 atoms, 36 k-points, bands at 3 k-points): 38 s on 16 vCPUs (AMD EPYC).", "Our DFT code, r²SCAN single point (10 atoms, 48 k-points): 7 s on 4 vCPUs (AMD EPYC).", "Our DFT code, HSE06 single point with band energies (10 atoms, 36 k-points, bands at 3 k-points): 43 s on 16 vCPUs (AMD EPYC).", "Our DFT code, r²SCAN single point with band energies (10 atoms, 90 k-points, bands at 4 k-points): 10 s on 4 vCPUs (AMD EPYC).", "Our DFT code, r²SCAN DFPT Γ-point phonons, permittivity and Born charges with their ground state (10 atoms, 48 k-points, further k-points of its own for the field's response): 26 s on 16 vCPUs (AMD EPYC).", "pydefect, finite-size charge corrections, 29 runs: 2 to 4 s each on 4 vCPUs, summing to 75 s.", "Its runs, timed or not, include those on the perfect crystal, and the semilocal search for the defect's structures."]}}